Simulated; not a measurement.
{"formula": "In3SBr7", "space_group": "P3m1", "property": "orbital make-up of the electronic states", "method": {"name": "r²SCAN+rVV10, with Löwdin's projections of the states", "program": "our DFT code", "known_error": "In our tests on 61 crystals, our DFT code and VASP agreed within 0.05 eV on a centre and 1 point on a share nine times in ten, but another choice of orbitals often changes a share by 10 to 60% of itself, and typically moves a centre by 0.1 eV, or by 0.3 for an early metal's d and 0.7 for a metal's p."}, "notes": ["Our DFT code projects the states on free atoms' orbitals, made orthogonal by Löwdin's method, and our own script averages over energy, so counts and shares are approximate.", "A shell's centre is the mean energy of the middle 80% of its filled states, over all its element's atoms, and its marks are the means around their 10% and 90% points. Its count includes its share of the bonds, so a formally empty shell has one too.", "Energies are from the valence-band top, and states are counted down to −17 eV. A shell may have gaps between its marks, so its centre is a mean and needn't be a level. Weight in a distant band can pull a mark far out, and the centre too.", "The shares of the highest filled and the lowest empty state are means over any states that are degenerate with them. Those within 0.3 eV can differ, since a flatter band nearby can outweigh that state.", "The rest of the states lies in shells that aren't named, such as most elements' outer s, or in no orbital, as between the atoms.", "These states are calculated without spin–orbit coupling, which would split Br 4p and In 5p.", "The remaining notes are on the crystal's structure and ground state.", "The gap of a halide in r²SCAN+rVV10 is typically 25 to 35% too narrow, by our tests."], "structure": {"cell": {"a": 7.696, "c": 6.232}, "sites": [["In", "3d", 0.1576, 0.8424, 0], ["S", "1a", 0, 0, 0.2246], ["Br", "1b", "1/3", "2/3", 0.7446], ["Br", "3d", 0.4982, 0.5018, 0.2326], ["Br", "3d", 0.8343, 0.1657, 0.7361]], "relaxed_in": "r²SCAN+rVV10", "starting_structure": "a calculated one, made by putting other elements into a structure from the Materials Project or the Crystallography Open Database and relaxing it with the learned potential PET-OMat"}, "values": {"filled_shells": {"In 5s": {"electrons_per_atom": 0.9, "centre_eV": -5.34, "lower_mark_eV": -12.3, "upper_mark_eV": -3.8}, "In 5p": {"electrons_per_atom": 1.5, "centre_eV": null, "lower_mark_eV": null, "upper_mark_eV": -1.5}, "S 3p": {"electrons_per_atom": 4.6, "centre_eV": -1.3, "lower_mark_eV": -4.2, "upper_mark_eV": -0.1}, "Br 4p": {"electrons_per_atom": 5.3, "centre_eV": -1.49, "lower_mark_eV": -3.7, "upper_mark_eV": -0.2}}, "shares_within_0.3_eV_of_the_valence_band_top_percent": {"Br 4p": 81, "S 3p": 17, "In 5p": 1, "the rest": 1}, "shares_within_0.3_eV_of_the_conduction_band_bottom_percent": {"In 5s": 50, "Br 4p": 31, "S 3p": 9, "In 5p": 3, "the rest": 8}, "shares_of_the_highest_filled_state_percent": {"Br 4p": 63, "S 3p": 34, "In 5p": 1, "the rest": 2}, "shares_of_the_lowest_empty_state_percent": {"In 5s": 54, "Br 4p": 24, "S 3p": 8, "In 5p": 1, "the rest": 13}}, "ground_state": {"method": "r²SCAN+rVV10", "program": "our DFT code", "energy_above_hull_meV_per_atom": 12, "magnetic_order": "none"}, "notes_on_the_results": {"notes": ["Part of In 5p lies far down, among the s bands, which pull its lower mark down to −14.2 eV, and can pull its centre too, which comes out at −5.92 eV, so neither is given as a value."]}, "run_times": {"this_property": ["Our DFT code, r²SCAN+rVV10 single point with density of states (11 atoms, 4×4×4 k-mesh, 9×9×9 k-mesh for the density of states): 36 s on 16 vCPUs (Intel Xeon)."]}}